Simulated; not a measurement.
{"formula": "Cr4GaAl", "space_group": "Cmmm", "property": "altermagnetism and spin splitting", "method": {"name": "r²SCAN", "program": "dft", "known_error": "Its classing of a given order agreed with a second analysis for all 137 antiferromagnets in our tests, so it is as sure as the calculated order and structure."}, "notes": ["The remaining notes are on the crystal's structure and ground state.", "r²SCAN puts the magnetic metals Cr, Fe and Co too low in energy beside many of their compounds, so one that has been made can seem unstable, most of all where that element is among its competing phases.", "r²SCAN can give a metal moments that are too large, or that the real one lacks, and can choose the wrong order."], "values": {"is_altermagnet": false, "largest_spin_moment_within_a_sphere_μB": 2.48}, "structure": {"cell": {"a": 4.27, "b": 8.842, "c": 4.27}, "sites": [["Cr", "4i", 0, 0.3265, 0], ["Cr", "4j", 0, 0.1741, 0.5], ["Ga", "2a", 0, 0, 0], ["Al", "2c", 0.5, 0, 0.5]], "relaxed_in": "r²SCAN", "starting_structure": "a calculated one from the Alexandria database"}, "ground_state": {"method": "r²SCAN", "program": "dft", "energy_above_hull_meV_per_atom": 23, "magnetic_order": "antiferromagnetic"}, "notes_on_the_results": {"notes": ["In the calculated order, spins are opposed in all of the Cr2–Cr2 pairs at 2.52 Å and in all of the Cr1–Cr2 pairs at 2.52 Å. An element's sites are numbered as they come in the structure. The real crystal's pattern can be another.", "It isn't an altermagnet, since a translation takes one spin's atoms to the other's, which makes the two spins' bands the same at every k-point. None of the orders that were searched is one.", "The remaining notes are on the crystal's structure and ground state.", "Another structure of this formula, one from OQMD in space group P4/mmm, lies 6 meV per atom below the crystal."]}}